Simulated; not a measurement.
{"formula": "Ni5Rh6Ga", "space_group": "Immm", "property": "relaxed structure and formation energy", "method": {"name": "r²SCAN", "program": "dft", "known_error": "On magnetic metals in our tests, it missed measured formation enthalpies by 0.08 eV per atom and volumes by 2% on average. Its competing phases and elements may have used any of our builds. Put on one zero, their energies agreed within 0.13 meV per atom in nine of ten, but about one magnetic run in fifty ended in another state."}, "notes": ["A learned potential took the relaxation's first steps, and DFT finished it. No distortion of lower symmetry was looked for, except any that an order of spins or orbitals brings, so the crystal may be unstable against one.", "The hull is built from a list of measured and predicted phases of these elements, in the same method. Most of those were relaxed by a learned potential and then loosely by DFT, which in a few left the potential's cell as it was.", "In our tests the cohesive energies of 22 transition metals missed by 0.4 eV per atom on average, and a compound carries its elements' errors in proportion.", "The states at the Fermi level are averaged over about 0.1 eV.", "A label such as Ni1 counts that element's sites, in the structure's order.", "The formation energy is relative to ferromagnetic fcc Ni, fcc Rh and α-Ga.", "Our list of phases has no other structure of this formula, so none was compared.", "The calculation leaves out spin–orbit coupling, which is strong on Rh, and can change or remove the moments, and with them the order and any gap.", "r²SCAN can give a metal moments that are too large, or that the real one lacks, and can choose the wrong order."], "structure": {"cell": {"a": 3.769, "b": 7.093, "c": 11.354}, "sites": [["Ni", "2a", 0, 0, 0], ["Ni", "4i", 0, 0, 0.3255], ["Ni", "4j", 0.5, 0, 0.167], ["Rh", "4h", 0, 0.2518, 0.5], ["Rh", "8l", 0, 0.2502, 0.1674], ["Ga", "2d", 0.5, 0, 0.5]], "relaxed_in": "r²SCAN", "before_relaxation": {"source": "a calculated one from the Alexandria database", "space_group": "Immm", "cell": {"a": 3.813, "b": 7.126, "c": 11.399}, "sites": [["Ni", "2a", 0, 0, 0], ["Ni", "4i", 0, 0, 0.3328], ["Ni", "4j", 0.5, 0, 0.1654], ["Rh", "4h", 0, 0.2536, 0.5], ["Rh", "8l", 0, 0.248, 0.1679], ["Ga", "2d", 0.5, 0, 0.5]]}}, "values": {"formation_energy_eV_per_atom": -0.066, "energy_above_hull_meV_per_atom": 71, "cohesive_energy_eV_per_atom": 4.96, "band_gap_eV": 0.0, "states_at_fermi_level_per_eV_per_atom": 1.02, "unenhanced_sommerfeld_coefficient_mJ_per_K2_per_mol_of_atoms": 2.42, "density_g_per_cm3": 10.73, "volume_Å3_per_atom": 12.65, "magnetic_order": "ferromagnetic", "kind_of_order_is_decided_in_this_method": true, "net_moment_μB_per_formula_unit": 8.99, "dimensions_of_bonding": 3, "is_polar": false, "nearest_neighbours_Å": {"Ni–Rh": 2.52, "Rh–Ga": 2.6}, "neighbours": {"Ni1": "8 Rh (4 at 2.58 and 4 at 2.60 Å) and 4 Ni at 2.67 Å [cuboctahedron]", "Ni2": "8 Rh (2 at 2.52, 4 at 2.59 and 2 at 2.67 Å), 2 Ni at 2.61 Å and 2 Ga at 2.73 Å [cuboctahedron]", "Ni3": "8 Rh (2 at 2.58 and 6 at 2.59 Å) and 4 Ni (2 at 2.61 and 2 at 2.67 Å) [cuboctahedron]", "Rh1": "6 Ni (2 at 2.58, 2 at 2.59 and 2 at 2.67 Å), 2 Ga at 2.60 Å and 4 Rh at 2.68 Å [cuboctahedron]", "Rh2": "7 Ni at 2.52 to 2.60 Å, 1 Ga at 2.60 Å and 4 Rh (2 at 2.66 and 2 at 2.68 Å) [cuboctahedron]", "Ga": "8 Rh at 2.60 Å and 4 Ni at 2.73 Å [cuboctahedron]"}, "shortest_distances_of_other_pairs_Å": {"Ga–Ga": 3.77}, "lowest_mixture_of_other_formulas": [{"formula": "Ni4Rh", "space_group": "I4/m", "share_of_atoms": 0.417, "formation_energy_eV_per_atom": -0.002, "structure_is_from": "Alexandria"}, {"formula": "Rh2NiGa", "space_group": "Fm-3m", "share_of_atoms": 0.333, "formation_energy_eV_per_atom": -0.409, "structure_is_from": "the Materials Project"}, {"formula": "Rh", "share_of_atoms": 0.25}], "energy_above_that_mixture_meV_per_atom": 71}, "run_times": {"relaxation_and_ground_state": ["The learned potential PET-OMat, first guess at the structure, which DFT may not use (12 atoms): 7 s on 4 vCPUs (Intel Xeon).", "r²SCAN single point, 2 runs (12 atoms): 15 s (288 k-points, light settings) and 21 s (72 k-points, spin-polarised) on 4 vCPUs (Intel Xeon).", "r²SCAN single point, 13 runs (12 atoms): from 10 s to 63 s (both of those: 288 k-points, spin-polarised, light settings) on 16 vCPUs (Intel Xeon), summing to 5.5 min.", "r²SCAN relaxation, 3 runs (12 atoms): from 26 s (288 k-points, spin-polarised, 6 steps) to 38 s (540 k-points, spin-polarised, 4 steps) on 16 vCPUs (Intel Xeon), summing to 92 s.", "r²SCAN single point with band energies (12 atoms, 540 k-points, bands at 233 k-points, spin-polarised): 47 s on 16 vCPUs (Intel Xeon).", "Together these used 2.1 vCPU-hours."]}}